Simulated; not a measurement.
{"formula": "C14H12Cl4Sn", "space_group": "C2/c", "property": "refractive index and optical absorption", "method": {"name": "r²SCAN+rVV10 by independent particles, moved to HSE06's gap, without excitons, local fields, phonons or spin–orbit coupling", "program": "dft", "known_error": "In our tests on three crystals of molecules or rare-gas atoms the refractive index was 6 to 9% too high, partly because their relaxed cells are denser than the measured ones."}, "notes": ["Local fields, which are strong in a molecule or a molecular ion, would lower the index most along its bonds, and can halve the birefringence.", "The onsets rest on HSE06's gap, which is too narrow in such crystals, and leave out excitons, which lower a real edge and so take back much of that error, or reverse it. In our two tests, that gap lay 0.3 and 0.4 eV above the measured edge of absorption.", "Coordinates of k are in the reciprocal axes of the conventional cell.", "The remaining notes are on the crystal's structure and ground state.", "In a crystal of molecules, the gap in r²SCAN+rVV10 was typically 35 to 45% narrower than by G₀W₀ in our tests."], "values": {"refractive_index_at_long_wavelengths": 1.87, "electronic_permittivity": 3.5, "refractive_index_at_589_nm": 1.94, "refractive_index_at_589_nm_by_polarisation": {"along b": 1.83, "nearly perpendicular to the ab plane": 1.96, "at 5° from a": 2.02}, "birefringence_at_long_wavelengths": 0.137, "birefringence_at_589_nm": 0.191, "abbe_number": 17, "onset_of_direct_absorption_at_1_per_μm_eV": 4.04, "onset_above_band_gap_eV": 0.32, "onset_of_direct_absorption_at_10_per_μm_eV": 4.05, "direct_absorption_at_589_nm_per_μm": 0, "efficiency_of_an_ideal_solar_cell_0.5_μm_thick_by_direct_absorption_percent": 0.0}, "structure": {"cell": {"a": 26.103, "b": 4.684, "c": 13.264, "beta": 112.88}, "sites": [["Sn", "4e", 0, 0.0186, 0.25], ["C", "8f", 0.0712, 0.144, 0.7217], ["C", "8f", 0.1122, 0.2291, 0.141], ["C", "8f", 0.1132, 0.0787, 0.233], ["C", "8f", 0.1516, 0.4356, 0.1485], ["C", "8f", 0.1559, 0.1464, 0.3333], ["C", "8f", 0.1934, 0.4984, 0.2495], ["C", "8f", 0.1956, 0.3528, 0.3424], ["H", "8f", 0.0523, 0.225, 0.6383], ["H", "8f", 0.0796, 0.1795, 0.0623], ["H", "8f", 0.0869, 0.3211, 0.7787], ["H", "8f", 0.1493, 0.4497, 0.5759], ["H", "8f", 0.2242, 0.3392, 0.7567], ["H", "8f", 0.2278, 0.4, 0.4215], ["Cl", "8f", 0.0349, 0.3565, 0.3977], ["Cl", "8f", 0.1604, 0.0351, 0.9509]], "relaxed_in": "r²SCAN+rVV10", "starting_structure": "a measured one from the Crystallography Open Database"}, "ground_state": {"method": "r²SCAN+rVV10", "program": "dft", "energy_above_hull_meV_per_atom": 167, "magnetic_order": "none"}, "notes_on_the_results": {"notes": ["Every transition is moved up by 0.68 eV, which makes the least direct gap 4.04 eV, as in HSE06. The band gap in HSE06 is 3.73 eV, and without phonons nothing is absorbed between the two.", "The transition across r²SCAN+rVV10's least direct gap, at the zone-boundary point k = (0.5, 0.5, 0), is allowed: its Kane energy 2|p|²/m is 1.69 eV, as a mean over polarisations.", "Some polarisation reaches 1 per μm at 4.04 eV, and at 4.45 eV all of them do, a spread of 0.40 eV. The first polarisation lies along a and the last nearly perpendicular to the ab plane, 83° apart.", "Up to 11 eV, the mean ε₂, smoothed by 0.1 eV, has 5 peaks, of which the lowest in energy and the most prominent are 5.8 at 4.3 eV, 4.6 at 5.8 eV, 2.0 at 7.2 eV and 2.1 at 8.7 eV."]}, "run_times": {"this_property": ["HSE06 single point with band energies (62 atoms, 10 k-points, bands at 4 k-points): 49 s on 32 vCPUs (Intel Xeon).", "r²SCAN+rVV10 single point with independent-particle optics (62 atoms, 24 k-points, 12-point k-mesh for the optics, 278 bands, k·p interpolation between the k-points): 74 s on 16 vCPUs (Intel Xeon).", "r²SCAN+rVV10 single point with independent-particle optics (62 atoms, 24 k-points, 1 k-point for the optics, 92 empty bands): 28 s on 16 vCPUs (AMD EPYC).", "Together these used 53 vCPU-minutes."]}}